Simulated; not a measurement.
{"formula": "BaSc2Si3O10", "space_group": "P2_1/m", "property": "point defect", "of": {"defect": "Ba vacancy"}, "method": {"name": "r²SCAN supercell at one k-point, searched from several starting structures in PBEsol, corrected for its size, and set against HSE06's band edges", "program": "VASP 6.6.1, with our DFT code for the band edges and the permittivity, and pydefect 0.10.1 for the correction", "known_error": "This sort of defect wasn't checked systematically, but donors' levels deeper than 0.1 eV were 0.4 eV from measured ones on average, and anion vacancies' 0.6 eV, and localised holes were up to 0.8 eV too deep; formation energies were 0.5 eV off for Schottky and Frenkel pairs, nearly all in halides, and a like calculation of neutral oxygen vacancies was 0.8 eV off."}, "notes": ["Charges from +4 to −2 were calculated, in a supercell of 96 atoms whose images lie 9.6 Å apart. There, at one mean-value k-point, away from Γ, VASP relaxed 51 defect structures with PBEsol, and then, with r²SCAN, the best at each charge that the defect held. A relaxation stops, often at its first step in the second functional, once it is predicted to gain under 4 meV more in the first or 8 meV in the second, and that gain is counted. One that runs out of steps may have up to 50 meV left. The size correction (after Kumagai and Oba) uses a static permittivity of 9.6 to 10.5 by axis.", "The remaining notes are on the crystal's structure and ground state.", "The gap in r²SCAN is typically 20 to 30% too narrow, by our tests."], "caution": "Some of these results are doubtful; see the notes after them.", "values": {"host_band_gap_eV": 6.84, "stable_charges": [2, -1, -2], "further_charges_may_be_stable": true, "transition_levels": [{"charges": "+2/-1", "above_valence_band_eV": null, "below_conduction_band_eV": null}, {"charges": "-1/-2", "above_valence_band_eV": 1.99, "below_conduction_band_eV": 4.85, "kind": "hole localised at the defect"}], "formation_energy_with_fermi_level_at_valence_band_top_eV": {"+4": null, "+2": null, "+1": 4.19, "0": 5.02, "-1": 5.41, "-2": 7.41}, "formation_energy_with_fermi_level_in_mid_gap_eV": 0.57, "growth_for_these_energies": {"favours_the_defect": "most", "chemical_potentials_from_elements_at_0_K_eV": {"Ba": -6.26}, "in_equilibrium_with": ["O₂ gas at 1000 K and 1 bar", "solid BaSc₄Si₅O₁₇ (structure by analogy)", "solid SiO₂ from the Materials Project"]}, "opposite_growth": {"chemical_potentials_from_elements_at_0_K_eV": {"Ba": -2.12}, "in_equilibrium_with": ["elemental Si", "solid BaSiO₃ from the Materials Project", "solid Sc₂O₃ from the Materials Project"], "adds_to_formation_energy_eV": 4.13}, "unpaired_electrons": {"+2": 0, "-1": 1, "-2": 0}, "capture_of_a_carrier": {"charge_before": -1, "captures": "electron", "zero_phonon_line_eV": 4.85, "relaxation_energy_eV": 1.37, "mean_phonon_energy_meV": 74, "huang_rhys_factor": 18.6, "classical_barrier_to_nonradiative_capture_eV": 2.2, "emission_peak_if_radiative_eV": 3.47, "emission_width_at_300_K_eV": 0.79}}, "structure": {"cell": {"a": 5.281, "b": 11.948, "c": 6.602, "beta": 107.19}, "sites": [["Ba", "2e", 0.2396, 0.25, 0.4758], ["Sc", "4f", 0.1518, 0.6018, 0.1777], ["Si", "2e", 0.427, 0.25, 0.0121], ["Si", "4f", 0.3028, 0.5537, 0.7104], ["O", "2e", 0.1238, 0.25, 0.8614], ["O", "2e", 0.6539, 0.25, 0.8928], ["O", "4f", 0.102, 0.5424, 0.8577], ["O", "4f", 0.1482, 0.6116, 0.4865], ["O", "4f", 0.4566, 0.0608, 0.6989], ["O", "4f", 0.4587, 0.1424, 0.1686]], "relaxed_in": "r²SCAN", "starting_structure": "a measured one from the Crystallography Open Database"}, "ground_state": {"method": "r²SCAN", "program": "our DFT code", "energy_above_hull_meV_per_atom": 0, "magnetic_order": "none"}, "notes_on_the_results": {"notes": ["Aligned by the mean electrostatic potential, HSE06's valence-band top lies 0.78 eV below r²SCAN's, and its conduction-band bottom 0.59 eV above r²SCAN's, whose gap is 5.46 eV with the supercell's settings. Unless it is said below, a deep level stays put while those edges move, so its depth changes by that edge's shift.", "The level (+2/−1) isn't settled, since if the localised hole comes out too deep, it comes out too near the valence band. At the level (−1/−2) the hole is localised on a single O (one with 1 Sc and 1 Si neighbours). Its energy is taken from the orbital that it empties, in the distorted cell with that orbital filled, since r²SCAN would spread it out, and moves with the valence-band top from r²SCAN to HSE06.", "At a charge of −2, its 8 nearest O (at first 2.70 to 2.97 Å away) move about 0.1 Å outwards. At a charge of +2, one O atom nearby moves 2.1 Å, and then has 2 O at 1.44 to 1.48 Å. At a charge of −1 the defect has the localised hole. 70% of its orbital is on one O, with 16% on another O nearby. The first O's bond to Si, of 1.59 Å, lengthens by 0.07 Å, and its bond to Sc, of 1.98 Å, lengthens by 0.17 Å. The angle between those two bonds opens from 144° to 154°.", "At a charge of 0 it or the atoms near it can rearrange, but the best such structure that was found misses being stable by 0.22 eV where it comes nearest: one O atom nearby moves 1.2 Å, and then has 1 O at 1.53 Å and 1 Si at 1.72 Å.", "At a charge of −1 the defect can capture an electron from the conduction-band bottom, which frees 4.85 eV. The atoms then move, by 2.6 amu^½ Å in mass-weighted distance, and give 1.37 eV to phonons, so the emission peaks at 3.47 eV. Of that relaxation, 0.33 eV is the correction for the cell's size, mostly for the ions' polarisation beyond it. The motion and its forces are only those within the cell. By the forces that set off that motion, the phonons' mean energy is 74 meV, and so the Huang–Rhys factor is 19. That makes the band 0.75 eV wide at half its height in the cold, and 0.79 eV at 300 K. The two states' parabolas cross 2.2 eV up, which is the classical barrier to capture without light. Any error in HSE06's gap passes into these energies. Stiff modes rule the phonons' mean energy, so the Huang–Rhys factor is a lower bound. The electron is taken from its band's edge, though by this method it first traps itself in this crystal, by 0.98 eV, which would lower the zero-phonon line by as much. In our tests in GaN, this method's emission peaks were 0.15 to 0.9 eV too low.", "At a charge of +3 and 0 at least one starting structure didn't settle, or rearranged the whole cell, and is left out. At a charge of 0 or above, the vacancy's holes can bond the anions around it in many ways. So further starting structures brought those anions together, or moved one towards the empty site. The most promising new structures, if any, were also relaxed in r²SCAN, and count where it finds them clearly lower. A still lower one isn't ruled out.", "Where this defect's charge is +4, +2 or +1, an atom has left its site, or a carrier lies some way off, so the defect has no clear centre. The size correction's point charge is then put at whichever of several places, among the defect's parts, makes the correction largest. One point charge describes so extended a defect only roughly, so those energies and their levels are less sure.", "By this method a hole also traps itself in the perfect crystal, by 0.95 eV, so no more than the rest of its depth binds it to the defect.", "O₂ is taken as no richer than at 1000 K and 1 bar, and all else is at 0 K. With the Fermi level less than 3.14 eV below the conduction-band bottom its energy is below zero, so it would form until it had pushed the Fermi level back.", "Only the nearest neighbours are listed, so longer bonds may be left out. HSE06 often makes so wide a gap too narrow, by a few tenths of an eV or, in the widest, by over 2 eV, so levels may lie further from one edge or both than is given, and one just inside the true gap may be missed. The edges' error also passes into the formation energies of charged states, and of those with a shallow or localised carrier.", "At one or more charges, the potentials at the distant atoms, on which the correction for the supercell's size is aligned, disagree among themselves. So that correction is unusually uncertain there, and the values that it's likeliest to spoil aren't given."]}, "run_times": {"this_property": ["Our DFT code, r²SCAN single point (32 atoms, 24 k-points): 22 s on 4 vCPUs (AMD EPYC).", "Our DFT code, HSE06 single point with band energies (32 atoms, 12 k-points, bands at 3 k-points): 1.8 min on 16 vCPUs (AMD EPYC).", "Our DFT code, r²SCAN single point with band energies (32 atoms, 48 k-points, bands at 4 k-points): 25 s on 16 vCPUs (AMD EPYC).", "Our DFT code, r²SCAN DFPT Γ-point phonons, permittivity and Born charges with their ground state (32 atoms, 24 k-points, further k-points of its own for the field's response): 81 s on 16 vCPUs (AMD EPYC).", "pydefect, finite-size charge corrections, 50 runs: 2 to 5 s each on 4 vCPUs, summing to 2.2 min.", "Its runs, timed or not, include those on the perfect crystal, and any on an element, but not those behind its hull of competing phases."]}}